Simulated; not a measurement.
{"formula": "Lu2CdS4", "space_group": "Fd-3m", "property": "lattice thermal conductivity", "of": {"temperature_K": 600}, "method": {"name": "the phonons' Boltzmann equation with three-phonon, four-phonon and isotope scattering, and wave-like tunnelling between branches, on forces from r²SCAN", "program": "The DFT code, phono3py 4.13 and FourPhonon 1.3, with our own scripts for the force constants", "known_error": "In our test of r²SCAN near 300 K on 44 crystals that are bonded in three dimensions, it lay typically 13% above single crystals' measured values and 50% above polycrystals', and one in ten was off by a factor of 2."}, "notes": ["The conductivity is a mean over directions, for the perfect lattice as it is at 0 K, whether or not that survives to this temperature.", "The force constants were fitted to the forces in 44 randomly displaced supercells, with Born charges found by perturbation theory with r²SCAN.", "The strongest bonds set the cubic forces' share, which says little of a loosely held atom.", "The carriers' medians are weighted by the heat that each mode carries, and that of the free path needn't be the product of the other two. These medians follow whichever modes still carry the heat, so more scattering can raise them.", "Branches are counted from the lowest at each wavevector.", "The phonons' mesh has 729 wavevectors, and a listed mode's share of the heat is that of all its equivalent wavevectors together. The modes nearest Γ also stand for the longer waves that the mesh misses, so their shares, and those of the lowest frequencies, depend on the mesh. The four-phonon rates are sampled at random, so the lifetime and share of a mode that is scattered mostly that way can be far off.", "Tunnelling between branches is in the conductivity, and is left out of the shares of the heat and of the medians.", "Wavevectors q are in the reciprocal axes of the conventional cell.", "The remaining notes are on the crystal's structure and ground state.", "The gap in r²SCAN is typically 20 to 30% too narrow, by our tests."], "caution": "The crystal's structure or ground state is in some doubt; see the notes after the results.", "values": {"conductivity_W_per_m_K": 3.3, "isotopically_pure_conductivity_W_per_m_K": 3.4, "conductivity_in_100_nm_grains_W_per_m_K": 1.8, "frequency_below_which_heat_is_carried_in_100_nm_grains_cm-1": {"50%": 41, "90%": 108}, "percent_of_heat_by_the_lowest_three_branches_in_100_nm_grains": 64, "lattice_thermal_diffusivity_mm2_per_s": 2.0, "isochoric_heat_capacity_MJ_per_m3_K": 1.68, "heat_carriers": {"median_free_path_nm": 74, "median_speed_km_per_s": 2.0, "median_lifetime_ps": 33, "percent_of_heat_capacity_that_carries_half_the_heat": 0.46}, "frequency_below_which_heat_is_carried_cm-1": {"50%": 28, "90%": 87}, "percent_of_heat_by_frequency_cm-1": {"0 to 20": 24, "20 to 40": 40, "40 to 60": 18, "60 to 80": 6, "80 to 100": 6, "100 to 120": 3, "over 120": 4}, "percent_of_heat_by_branch": {"1": 26, "2": 31, "3": 22, "4": 2, "5": 2, "6": 4, "7 to 42": 13}, "modes_that_carry_the_most_heat": [{"branch": 3, "at": "q = (1/9, 1/9, 1/9)", "equivalent_wavevectors": 8, "frequency_cm-1": 26, "speed_km_per_s": 4.4, "lifetime_ps": 72, "percent_of_heat": 10.8}, {"branch": 1, "at": "q = (1/9, 1/9, 1/9)", "equivalent_wavevectors": 8, "frequency_cm-1": 11, "speed_km_per_s": 1.9, "lifetime_ps": 230, "percent_of_heat": 6.4}, {"branch": 2, "at": "q = (1/9, 1/9, 1/9)", "equivalent_wavevectors": 8, "frequency_cm-1": 11, "speed_km_per_s": 1.9, "lifetime_ps": 230, "percent_of_heat": 6.4}, {"branch": 1, "at": "q = (2/9, 0, 0)", "equivalent_wavevectors": 6, "frequency_cm-1": 16, "speed_km_per_s": 2.3, "lifetime_ps": 170, "percent_of_heat": 4.8}, {"branch": 2, "at": "q = (2/9, 0, 0)", "equivalent_wavevectors": 6, "frequency_cm-1": 16, "speed_km_per_s": 2.3, "lifetime_ps": 170, "percent_of_heat": 4.8}, {"branch": 3, "at": "q = (2/9, 0, 0)", "equivalent_wavevectors": 6, "frequency_cm-1": 27, "speed_km_per_s": 4.0, "lifetime_ps": 52, "percent_of_heat": 4.4}, {"branch": 3, "at": "q = (2/9, 2/9, 0)", "equivalent_wavevectors": 12, "frequency_cm-1": 40, "speed_km_per_s": 3.9, "lifetime_ps": 24, "percent_of_heat": 3.3}, {"branch": 2, "at": "q = (1/3, 1/9, 1/9)", "equivalent_wavevectors": 24, "frequency_cm-1": 24, "speed_km_per_s": 2.0, "lifetime_ps": 47, "percent_of_heat": 3.0}], "heat_capacity_weighted_anharmonic_linewidth_percent_of_frequency": 3.5, "cubic_forces_at_classical_thermal_displacements_percent_of_harmonic": 28, "four_phonon_percent_of_heat_carrying_phonons_scattering": 17, "tunnelling_percent_of_conductivity": 6}, "structure": {"origin_choice": 2, "cell": {"a": 11.061}, "sites": [["Lu", "16c", 0, 0, 0], ["Cd", "8b", 0.375, 0.375, 0.375], ["S", "32e", 0.2418, 0.2418, 0.2418]], "relaxed_in": "r²SCAN", "starting_structure": "a measured one from the Crystallography Open Database"}, "ground_state": {"method": "r²SCAN", "program": "dft", "energy_above_hull_meV_per_atom": 0, "magnetic_order": "none"}, "notes_on_the_results": {"notes": ["The conductivity would be 21% higher without four-phonon scattering, and unchanged in the relaxation-time approximation.", "Our own correction for the longest sound waves, which phono3py's mesh samples poorly, gives 16% of the conductivity.", "The grains' walls are taken to scatter every phonon. The conductivity in grains includes 0.17 W/(m K) of tunnelling, which was calculated again with the walls' scattering added to the modes' widths.", "Tunnelling isn't calculated again for the mean values without four-phonon scattering and with one isotope of each element, but is held at 0.19 W/(m K).", "By the fitted force constants, the lowest optical mode at Γ is 51 cm⁻¹, with 87% of its kinetic energy on Lu and 13% on S; and the lowest mode of the waves that double the cell, at L, is 37 cm⁻¹, moving the atoms mostly across the wavevector, with 69% of its kinetic energy on Lu, 19% on S and 12% on Cd. Under 40 cm⁻¹ the fit can be off by tens of cm⁻¹, and can hide a weak instability. A mode can be low because its atoms are heavy, so these shares needn't show which atom is held most loosely.", "A separate calculation of its harmonic spectrum, by frozen waves, found no imaginary mode at its own wavevectors.", "The remaining notes are on the crystal's structure and ground state.", "Learned potentials relaxed some other structures of this formula and put them higher, and DFT didn't calculate them, so one may still be lower."]}, "run_times": {"this_property": ["Drawing of randomly displaced supercells: 1 s on 4 vCPUs (AMD EPYC).", "r²SCAN single point, 48 runs: from 14 s (42 atoms, 9 k-points) to 48 s (70 atoms, 12 k-points) on 16 vCPUs (AMD EPYC), summing to 23 min.", "r²SCAN DFPT permittivity and Born charges with their ground state (14 atoms, 4×4×4 k-mesh, further k-points of its own for the field's response): 25 s on 16 vCPUs (AMD EPYC).", "phono3py and FourPhonon, phonon Boltzmann transport with three-phonon scattering and randomly sampled four-phonon processes, after a fit of force constants to given forces (14 atoms, 729 three-phonon q-points): 71 s on 16 vCPUs (Intel Xeon).", "Together these used 6.5 vCPU-hours."]}}